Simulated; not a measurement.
{"formula": "Pd19Ge12", "space_group": "C2", "property": "electric field gradients and quadrupole couplings", "method": {"name": "r²SCAN", "program": "our DFT code", "known_error": "In our tests on 74 crystals, 83 quadrupole couplings of various elements lay typically 10% from the measured ones, and within 25% four times in five, though small ones can be far off."}, "notes": ["The gradients are for atoms at rest. Vzz is the tensor's principal value of largest size. A coupling is the size of eQVzz/h, for the isotope's tabulated quadrupole moment Q (Stone, IAEA, INDC(NDS)-0833, 2021). A site's number counts its element's sites in the structure's order."], "caution": "Some of these results are doubtful; see the notes after them.", "values": {"sites": {"Pd1": {"Vzz_1e21_V_per_m2": -3.51, "asymmetry": 0.25, "isotope": "105Pd", "quadrupole_coupling_size_MHz": 56.1, "highest_NQR_line_MHz": 16.6}, "Pd2": {"Vzz_1e21_V_per_m2": 4.76, "asymmetry": 0.49, "isotope": "105Pd", "quadrupole_coupling_size_MHz": 76.0, "highest_NQR_line_MHz": 21.9}, "Pd3": {"Vzz_1e21_V_per_m2": -2.88, "asymmetry": 0.43, "isotope": "105Pd", "quadrupole_coupling_size_MHz": 46.0, "highest_NQR_line_MHz": 13.3}, "Pd4": {"Vzz_1e21_V_per_m2": 2.79, "asymmetry": 0.62, "isotope": "105Pd", "quadrupole_coupling_size_MHz": 44.5, "highest_NQR_line_MHz": 12.5}, "Pd5": {"Vzz_1e21_V_per_m2": 4.09, "asymmetry": 0.84, "isotope": "105Pd", "quadrupole_coupling_size_MHz": 65.3, "highest_NQR_line_MHz": 17.7}, "Pd6": {"Vzz_1e21_V_per_m2": -4.85, "asymmetry": 0.34, "isotope": "105Pd", "quadrupole_coupling_size_MHz": 77.4, "highest_NQR_line_MHz": 22.7}, "Pd7": {"Vzz_1e21_V_per_m2": -3.52, "asymmetry": 0.66, "isotope": "105Pd", "quadrupole_coupling_size_MHz": 56.2, "highest_NQR_line_MHz": 15.7}, "Pd8": {"Vzz_1e21_V_per_m2": 2.68, "asymmetry": 0.66, "isotope": "105Pd", "quadrupole_coupling_size_MHz": 42.8, "highest_NQR_line_MHz": 12.0}, "Pd9": {"Vzz_1e21_V_per_m2": -2.03, "asymmetry": 0.65, "isotope": "105Pd", "quadrupole_coupling_size_MHz": 32.4, "highest_NQR_line_MHz": 9.08}, "Pd10": {"Vzz_1e21_V_per_m2": 2.24, "asymmetry": 0.61, "isotope": "105Pd", "quadrupole_coupling_size_MHz": 35.7, "highest_NQR_line_MHz": 10.1}, "Ge1": {"Vzz_1e21_V_per_m2": 23.5, "asymmetry": 0.13, "Vzz_axis": "at 88° to its shortest bond (to Pd)", "isotope": "73Ge", "quadrupole_coupling_size_MHz": 111, "highest_NQR_line_MHz": 18.5}, "Ge2": {"Vzz_1e21_V_per_m2": -9.01, "asymmetry": 0.52, "Vzz_axis": "along a", "isotope": "73Ge", "quadrupole_coupling_size_MHz": 42.7, "highest_NQR_line_MHz": 6.96}, "Ge3": {"Vzz_1e21_V_per_m2": 8.34, "asymmetry": 0.81, "Vzz_axis": "at 61° to its shortest bond (to Pd)", "isotope": "73Ge", "quadrupole_coupling_size_MHz": 39.5, "highest_NQR_line_MHz": 6.22}, "Ge4": {"Vzz_1e21_V_per_m2": -12.0, "asymmetry": 0.3, "Vzz_axis": "at 40° to its shortest bond (to Pd)", "isotope": "73Ge", "quadrupole_coupling_size_MHz": 56.8, "highest_NQR_line_MHz": 9.4}, "Ge5": {"Vzz_1e21_V_per_m2": -9.37, "asymmetry": 0.8, "Vzz_axis": "at 31° to its shortest bond (to Pd)", "isotope": "73Ge", "quadrupole_coupling_size_MHz": 44.4, "highest_NQR_line_MHz": 7.0}, "Ge6": {"Vzz_1e21_V_per_m2": 9.57, "asymmetry": 0.79, "Vzz_axis": "at 83° to its shortest bond (to Pd)", "isotope": "73Ge", "quadrupole_coupling_size_MHz": 45.4, "highest_NQR_line_MHz": 7.17}, "Ge7": {"Vzz_1e21_V_per_m2": 9.34, "asymmetry": 0.51, "Vzz_axis": "at 46° to its shortest bond (to Pd)", "isotope": "73Ge", "quadrupole_coupling_size_MHz": 44.3, "highest_NQR_line_MHz": 7.22}}}, "structure": {"cell": {"a": 12.213, "b": 7.033, "c": 11.445, "beta": 91.47}, "sites": [["Pd", "2a", 0, 0, 0], ["Pd", "4c", 0.0091, 0.624, 0.6287], ["Pd", "4c", 0.0113, 0.2862, 0.7928], ["Pd", "4c", 0.0531, 0.6492, 0.8853], ["Pd", "4c", 0.1316, 0.1058, 0.3721], ["Pd", "4c", 0.1385, 0.103, 0.6262], ["Pd", "4c", 0.1667, 0.769, 0.2515], ["Pd", "4c", 0.1796, 0.4593, 0.4959], ["Pd", "4c", 0.1937, 0.0282, 0.875], ["Pd", "4c", 0.2, 0.1405, 0.1222], ["Ge", "2a", 0, 0.3519, 0], ["Ge", "2b", 0, 0.2802, 0.5], ["Ge", "4c", 0.0145, 0.9367, 0.764], ["Ge", "4c", 0.1379, 0.8063, 0.4974], ["Ge", "4c", 0.1722, 0.4801, 0.7331], ["Ge", "4c", 0.1732, 0.417, 0.2676], ["Ge", "4c", 0.1817, 0.7872, 0.0333]], "relaxed_in": "r²SCAN", "starting_structure": "a guess, made by putting other elements into another crystal's structure, and relaxing or resizing it with learned potentials"}, "ground_state": {"method": "r²SCAN", "program": "our DFT code", "energy_above_hull_meV_per_atom": 72, "magnetic_order": "none"}, "notes_on_the_results": {"notes": ["By Löwdin's projections, Ge1's p orbital along the axis of Vzz holds 0.66 electrons, and the two across it 1.00 each on average; Ge4's p orbital along the axis of Vzz holds 1.04 electrons, and the two across it 0.85 each on average; Ge6's p orbital along the axis of Vzz holds 0.81 electrons, and the two across it 0.97 each on average. These counts move charge from anions to cations, so they compare only between sites with like neighbours, and to about 0.03 electron. In our tests such counts followed large changes of a gradient, but not always those of about 10%.", "The gradient at Pd1, Pd2, Pd3, Pd4, Pd5, Pd6, Pd7, Pd8, Pd9 and Pd10 is what is left of large parts that cancel. In our repeats of gradients over 0.3 × 10²¹ V/m² that passed our other checks, our DFT code's and VASP's sizes differed by over a quarter at 3 of 36 sites of Pd and 12 of 55 of Pt.", "At Pd1, Pd2, Pd3, Pd4, Pd5, Pd6, Pd7, Pd8, Pd9 and Pd10, a coarser mesh of k-points may change the gradient by up to a quarter, or by 0.04 × 10²¹ V/m² where it is small.", "Where the asymmetry is near 1, Vzz's sign and axis say little."]}, "run_times": {"this_property": ["Our DFT code, r²SCAN single point with electric field gradients, 2 runs (31 atoms): 72 s (108 k-points) and 3.0 min (240 k-points) on 16 vCPUs (Intel Xeon).", "Our DFT code, r²SCAN single point (31 atoms, 180 k-points): 3.4 min on 16 vCPUs (Intel Xeon).", "Together these used 2.0 vCPU-hours."]}}